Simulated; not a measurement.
{"material": "amorphous Ga₇₄Al₂₆ oxide", "family": "amorphous oxide semiconductors", "design": {"base": "Ga", "second": "Al", "second_percent": 26, "third": null, "third_percent": 0, "fourth": null, "fourth_percent": 0}, "nominal_atomic_percent": {"Al": 10.4, "Ga": 29.6, "O": 60.0}, "method": "One cell of this glass, which learned potentials quenched from the melt and DFT then relaxed. One cell's values scatter about the glass's. Springs kept the hot anions from pairing. So fast a quench leaves more disorder than a real glass has, and the composition may really crystallise or unmix. VASP then calculated the cells in r²SCAN+rVV10 at one k-point, without spin. A cell counts as relaxed if no force is over 0.15 eV/Å. A learned potential proposes how the ions follow a strain or a field, and directions in which it slides are pinned. That can leave one cell's modulus a fifth too high. The moduli are Voigt's averages, an upper bound. Neighbours are counted within 1.32 times the cation's usual distance to its three nearest anions, and their means are over the cations. The mean bond length averages each kind of bond's median. The formation energy is from the elements' crystals and molecules, whose runs had their own cutoff and k-meshes, with no correction. The electrons' responses are plain r²SCAN's. The spectrum is of independent electrons on a finer mesh, with the empty bands raised by HSE06's shift. Tauc's line is fitted where α is 30,000 to 200,000 per cm, and no gap is given where it ends well below the cells' lowest transitions. The index is at 633 nm, from ε∞ in a finite field, with that spectrum's dispersion.", "check_against_measurements": {"summary": "Against measurements on dense films and bulk glasses of oxides and oxynitrides, this method's mean error, and its root-mean-square error in a change, were: density 1% low and 5% (45 cases); Young's modulus 18% low and 21% (29 cases); index 1% high and 3% (34 cases); dielectric constant κ 3% low and 37% (76 cases); Tauc gap 13% low and 23% (31 cases, and 1 with no value). Over amorphous materials of all sorts, they were 1% high and 2% for 50 bond lengths, and 1% high and 13% for 53 coordination numbers. No formation energy or thermal conductivity was compared.", "properties": {"density": {"bar": "met", "least_change_taken_as_resolved": "12%"}, "Young's modulus": {"bar": "missed, with an error in a change of 21% (23% among films), against a bar of 11% and 64% for predicting no change", "least_change_taken_as_resolved": "26%"}, "refractive index": {"bar": "missed, with an error in a change of 4.1% among films, against a bar of 3.5% and 19% for predicting no change", "least_change_taken_as_resolved": "7%"}, "dielectric constant κ": {"bar": "missed, with an error in a change of 37% (45% among films), against a bar of 15% and 90% for predicting no change", "least_change_taken_as_resolved": "57%"}, "mean bond length": {"bar": "missed, with an error in a change of 2.7% among films, against a bar of 2% and 22% for predicting no change", "least_change_taken_as_resolved": "4%"}, "mean coordination number": {"bar": "missed, with an error in a change of 13% (15% among films), against a bar of 10% and 69% for predicting no change", "least_change_taken_as_resolved": "17%"}}}, "atoms_in_the_cell": {"Al": 10, "Ga": 30, "O": 60}, "density_g_per_cm3": 4.759, "youngs_modulus_gpa": 108.711, "mean_coordination": 4.45, "mean_bond_length_angstrom": 1.87, "formation_energy_ev_per_atom": -2.283, "bulk_modulus_gpa": 105.506, "shear_modulus_gpa": 40.922, "failures": [], "structure_from_the_learned_potential": {"cubic_cell_side_angstrom": 10.52, "positions_angstrom": {"Al": [[1.7, 9.614, 7.346], [7.085, 9.198, 1.727], [4.765, 4.776, 10.433], [3.835, 3.522, 7.64], [8.025, 5.425, 5.69], [6.143, 9.845, 4.172], [4.665, 9.34, 8.454], [5.425, 6.324, 7.782], [4.878, 1.713, 9.565], [5.794, 1.649, 1.91]], "Ga": [[6.513, 4.507, 2.775], [10.188, 7.862, 5.435], [0.644, 3.957, 7.581], [7.151, 6.558, 0.269], [8.48, 2.646, 3.856], [2.089, 5.535, 1.746], [2.047, 2.772, 10.201], [7.269, 2.863, 6.91], [10.277, 0.668, 8.488], [1.463, 1.821, 5.645], [2.229, 10.392, 10.508], [2.957, 3.155, 2.965], [7.31, 8.165, 6.914], [4.561, 2.07, 5.417], [1.784, 8.486, 2.919], [4.28, 5.277, 4.998], [2.832, 7.249, 9.708], [9.017, 3.426, 9.292], [9.59, 4.779, 1.709], [3.676, 8.665, 5.341], [9.926, 6.736, 8.626], [9.892, 1.528, 1.193], [7.268, 0.642, 9.449], [8.903, 9.148, 10.301], [0.44, 4.696, 4.671], [4.815, 7.271, 2.69], [2.229, 6.688, 7.001], [3.215, 0.383, 3.218], [9.339, 9.598, 3.306], [8.399, 0.107, 6.12]], "O": [[2.466, 9.555, 4.305], [0.236, 3.165, 5.826], [5.497, 2.529, 6.893], [4.315, 3.528, 4.287], [2.233, 3.777, 8.605], [1.215, 7.106, 8.791], [3.483, 9.002, 9.815], [7.571, 8.994, 3.515], [5.388, 5.826, 3.622], [5.987, 5.784, 9.515], [2.029, 4.782, 3.601], [4.037, 1.725, 2.214], [5.892, 8.114, 8.105], [2.956, 7.158, 2.415], [4.596, 4.93, 6.836], [2.055, 1.736, 3.903], [9.609, 6.079, 5.058], [6.144, 1.617, 0.216], [2.329, 9.869, 1.777], [10.012, 4.926, 8.815], [8.962, 9.024, 1.559], [4.632, 3.439, 9.252], [7.835, 5.426, 1.579], [9.242, 0.512, 10.214], [6.11, 7.668, 1.405], [9.328, 3.231, 0.609], [8.037, 1.793, 5.513], [2.378, 3.712, 1.247], [8.617, 10.446, 7.936], [9.385, 1.01, 2.89], [1.047, 9.904, 9.032], [8.234, 4.349, 7.047], [3.046, 2.366, 6.495], [3.482, 9.454, 7.058], [0.127, 8.171, 3.527], [6.988, 2.617, 2.743], [7.482, 4.339, 4.428], [1.234, 8.194, 6.408], [4.749, 0.483, 4.601], [9.12, 7.676, 7.163], [3.352, 6.849, 5.446], [7.64, 2.366, 8.696], [0.856, 0.518, 6.778], [5.29, 4.204, 1.426], [6.061, 10.493, 2.413], [3.369, 5.881, 0.238], [1.281, 5.278, 6.426], [8.664, 7.344, 9.866], [3.701, 6.827, 8.139], [9.6, 9.663, 5.189], [6.809, 9.668, 5.925], [10.474, 2.463, 8.594], [3.203, 1.305, 9.798], [7.095, 9.554, 10.412], [6.715, 6.487, 6.379], [0.385, 5.923, 1.283], [9.88, 3.806, 3.286], [4.983, 8.514, 4.055], [1.072, 1.406, 0.528], [5.504, 0.362, 8.603]]}}, "structure_relaxed_by_dft": {"cubic_cell_side_angstrom": 10.504, "positions_angstrom": {"Al": [[1.69, 9.594, 7.357], [7.082, 9.173, 1.722], [4.761, 4.757, 10.409], [3.842, 3.516, 7.619], [8.01, 5.422, 5.689], [6.134, 9.821, 4.163], [4.663, 9.327, 8.446], [5.422, 6.317, 7.758], [4.855, 1.705, 9.551], [5.789, 1.641, 1.906]], "Ga": [[6.498, 4.496, 2.777], [10.177, 7.846, 5.436], [0.658, 3.952, 7.558], [7.137, 6.549, 0.251], [8.472, 2.65, 3.858], [2.09, 5.524, 1.722], [1.983, 2.767, 10.141], [7.252, 2.876, 6.898], [10.259, 0.669, 8.491], [1.449, 1.804, 5.627], [2.227, 10.379, 10.504], [2.958, 3.143, 2.928], [7.305, 8.164, 6.913], [4.554, 2.062, 5.399], [1.775, 8.456, 2.928], [4.246, 5.267, 4.97], [2.841, 7.25, 9.701], [9.014, 3.435, 9.28], [9.576, 4.794, 1.708], [3.666, 8.67, 5.343], [9.922, 6.729, 8.614], [9.872, 1.535, 1.212], [7.253, 0.642, 9.439], [8.902, 9.138, 10.277], [0.445, 4.695, 4.665], [4.809, 7.259, 2.676], [2.236, 6.677, 6.994], [3.201, 0.371, 3.207], [9.323, 9.568, 3.309], [8.384, 0.114, 6.119]], "O": [[2.432, 9.546, 4.315], [0.213, 3.148, 5.823], [5.476, 2.53, 6.889], [4.321, 3.514, 4.257], [2.253, 3.806, 8.569], [1.229, 7.093, 8.779], [3.496, 9.004, 9.813], [7.555, 8.943, 3.516], [5.392, 5.824, 3.622], [5.982, 5.76, 9.484], [2.05, 4.781, 3.596], [4.032, 1.705, 2.186], [5.891, 8.104, 8.104], [2.952, 7.141, 2.401], [4.579, 4.933, 6.816], [2.041, 1.735, 3.881], [9.586, 6.067, 5.057], [6.133, 1.621, 0.21], [2.325, 9.833, 1.779], [10.026, 4.921, 8.806], [8.957, 9.01, 1.557], [4.634, 3.427, 9.234], [7.813, 5.42, 1.577], [9.219, 0.525, 10.21], [6.101, 7.657, 1.39], [9.321, 3.241, 0.614], [8.02, 1.797, 5.513], [2.34, 3.699, 1.219], [8.598, 10.406, 7.94], [9.358, 1.009, 2.91], [1.028, 9.862, 9.041], [8.227, 4.364, 7.062], [3.03, 2.37, 6.472], [3.47, 9.457, 7.068], [0.117, 8.126, 3.532], [6.983, 2.609, 2.731], [7.471, 4.319, 4.44], [1.237, 8.187, 6.406], [4.732, 0.464, 4.592], [9.114, 7.666, 7.157], [3.339, 6.85, 5.425], [7.663, 2.35, 8.666], [0.842, 0.514, 6.79], [5.252, 4.195, 1.435], [6.078, 10.478, 2.41], [3.382, 5.865, 0.231], [1.284, 5.276, 6.39], [8.652, 7.328, 9.847], [3.714, 6.841, 8.126], [9.587, 9.652, 5.19], [6.788, 9.661, 5.911], [0.02, 2.464, 8.647], [3.172, 1.309, 9.745], [7.081, 9.528, 10.398], [6.704, 6.482, 6.362], [0.383, 5.954, 1.276], [9.883, 3.806, 3.279], [4.956, 8.515, 4.03], [1.071, 1.386, 0.559], [5.496, 0.363, 8.587]]}}, "run_times": ["melt and quench on the learned potential PET-MAD-S 1.6 (with VASP's single points, to correct its pressure), 6 runs (100 atoms): 1,933 to 3,577 s each on 16 vCPUs (AMD EPYC, Intel Xeon).", "r²SCAN+rVV10 relaxation in VASP, 6 runs (100 atoms): 497 to 1,287 s each on 16 vCPUs (AMD EPYC, Intel Xeon).", "r²SCAN response to a field in VASP, 4 runs (100 atoms): 1,403 to 2,551 s each on 16 vCPUs (AMD EPYC, Intel Xeon).", "r²SCAN+rVV10 force constants in VASP, 4 runs (100 atoms): 975 to 3,119 s each on 16 vCPUs (AMD EPYC).", "r²SCAN+rVV10 elastic constants in VASP, 6 runs (100 atoms): 1,065 to 3,089 s each on 16 vCPUs (AMD EPYC, Intel Xeon).", "HSE06 levels in VASP, 4 runs (100 atoms): 212 to 297 s each on 16 vCPUs (AMD EPYC).", "r²SCAN optical spectrum in VASP, 4 runs (100 atoms): 1,276 to 2,328 s each on 16 vCPUs (AMD EPYC)."]}